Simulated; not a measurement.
{"title": "HCl turning OH into H₂O, on hydroxylated MgO(111), with 13.1 bridging OH per nm²", "sort": "an anion's removal by an acid", "process": "chemical etching, by neutral molecules or atoms in a vacuum, with no ions, light or solvent", "equation": "*Mg + *OH + HCl(g) → *Mg–Cl + H₂O(g)", "notation": "A star marks an atom that is bound to the rest of the solid, a dot a dangling bond, and (g) one molecule or atom in the gas.", "surface": "hydroxylated MgO(111), with 13.1 bridging OH per nm².", "molecules": ["HCl, hydrogen chloride"], "series": [{"series": "A molecule parts over two of the surface's atoms (the proton's relay: none; the surface: hydroxylated MgO(111), with 13.1 bridging OH per nm²; the atoms to which its halves are drawn: Mg and OH)", "what_changes": "the etchant", "here": "HCl"}, {"series": "A molecule parts over two of the surface's atoms (the etchant: HCl; the surface: hydroxylated MgO(111), with 13.1 bridging OH per nm²; the atoms to which its halves are drawn: Mg and OH)", "what_changes": "the proton's relay", "here": "none"}, {"series": "A molecule parts over two of the surface's atoms (the etchant: HCl; the proton's relay: none; the atoms to which its halves are drawn: a cation and OH)", "what_changes": "the surface and its site", "here": "hydroxylated MgO(111), with 13.1 bridging OH per nm²; Mg and OH"}], "method": {"slab": "The slab was cut from the bulk crystal, with 3 layers of Mg, of which the lowest is held. Both its outer planes are of OH. For this record DFT relaxed all but the 36 held atoms of the slab's 108 (Mg₃₆H₂₄O₄₈), in a periodic cell of 10.28 by 10.28 Å at 120° (0.91 nm²) that is 22.5 Å high. The cell's sides and the held atoms' places were set beforehand, with our DFT code, another plane-wave PAW code.", "dft": "Plane-wave PAW DFT in VASP 6.6.1, with a cutoff of 500 eV, the Γ point alone, Gaussian smearing of 0.01 eV and a dipole correction. Each gas is one molecule in a box, at the same cutoff. The PAW datasets are VASP's Cl_h, H_GW, Mg and O_GW_new, whose projectors are applied in real space on slabs. Structures were converged on r²SCAN+rVV10's own forces, to 0.03 eV/Å unless a doubt says otherwise, by our optimiser, in which a learned potential only chooses the next point. Each energy is then a single point from a fresh start, with its total moment held at a whole number. Where a closed shell on a slab had orbitals that polarise easily, or a narrow gap, a start with opposed moments was tried too, and a triplet if that won, if the gap was narrow or, in r²SCAN+rVV10, if one atom had filled and empty levels close together. A molecule with a small gap was tried at other total moments. Other methods began from r²SCAN+rVV10's moments, and on a slab kept an open shell's total. The lowest state is given, and that search can miss a lower one. The values in HSE06-D3(BJ), rev-vdW-DF2 and RPBE are such single points on r²SCAN+rVV10's structures, and not those methods' own minima or saddles. RPBE has no dispersion term, so can put a state that dispersion binds, as it does a large adsorbed molecule, far too high. Short launches in RPBE start each run, seed its spins, and print the charges of r²SCAN+rVV10's orbitals, which they then hold still. Their energies and forces, of which VASP can warn, aren't used. HSE06's exact exchange is on VASP's coarser grid (PRECFOCK = Fast), which by an estimate puts about 1% of such cases off by 0.02 to 0.05 eV, or over 10% of a small value.", "search": "Paths were searched with the potential PET-MAD (PET-MAD-S 1.6, learned from r²SCAN without spin), with D3(BJ) added. From 6 choices of reacting atoms it relaxed 128 poses with the bonds half made, tried to climb from 12 of them to saddles, and drove the bonds from 16 other starts, and found 8 paths, repeats included. The choices were of these sorts: over two bonded atoms; over two atoms that aren't bonded. One of the lowest paths was then tried in DFT. Each saddle has a negative curvature in DFT, and was followed down on both sides. A lower path, or another reaction altogether, may exist. Any barrier between the gas and the path's start wasn't searched for in DFT. Beside those counts, a second search from 25 new starts, with another learned potential, offered DFT no further path. The lowest product was also sought by a second search, from new starts.", "zero_point_terms": "They are harmonic, from the vibrations of 19 atoms at and around the reacting bonds, with all the others held. DFT's are from central differences of 0.03 Å, which soften the turning of an X–H, so that a free H₂'s or HF's reads up to about 200i cm⁻¹. "}, "known_errors": ["This sort of step hasn't been checked against measurements. Where 17 saddles from the same search were set against experiments, mostly for small molecules on silicon and metals, r²SCAN+rVV10's energy from the gas was off by 0.38 eV on average (70% of their mean size), and too low in 16. These checks, and any counts of repeated searches, are from calculations in our DFT code, another code. The quickest 26 of 28 steps that were searched afresh in both codes had the same sort of outcome, though in one a search found only a part of the path. Their r²SCAN+rVV10 barriers and other energies differed by a mean 0.018 eV (under 2%), and by at most 0.05 eV but for two reaction energies (0.13 and 0.28 eV), whose searches probably found different products. The other 2 weren't compared.", "In a random 44 steps with a whole barrier, a harder search from another seed moved that by a mean 0.04 eV (3%), and lowered no highest saddle by over 0.05 eV, but in two it found only a barrier 0.3 or 0.5 eV (5 or 48%) higher. Of eight with a partial or stray path, it lowered one by 1.05 eV (75% of those barriers' mean). Of 11 with no barrier, it gave a saddle in one. ", "Energies are electronic ones, extrapolated to no smearing, with no zero-point, thermal or entropy terms and no spin–orbit coupling. They hold for this slab and coverage, and the slab's size wasn't varied for this case."], "doubts": ["Some of these results are doubtful; see the notes after them."], "reacting_bonds": {"mechanism_searched": "The molecule's Cl goes to Mg. Its H goes to OH, which leaves as H₂O.", "site_and_mechanism": "over two bonded atoms", "bonds_to_form": ["Mg73–Cl109", "O85–H110"], "bonds_to_break": ["Cl109–H110"], "bonds_free_to_break_or_stay": ["O85–Mg73", "O85–Mg74", "O85–Mg83"]}, "outcome": "One saddle was found on the path.", "values": [{"quantity": "barrier, for a later part of the step", "definition": "The energy of the saddle less that of the path's start.", "eV": {"r²SCAN+rVV10": 0.98, "HSE06-D3(BJ)": 0.85, "rev-vdW-DF2": 0.78, "RPBE": 0.34}, "agreement": "The slab's 3 methods with dispersion span 0.20 eV, or 20% of r²SCAN+rVV10's value.", "zero_point_term_to_add_eV": {"r²SCAN+rVV10": 0.01}}, {"quantity": "saddle's energy from the gas, for a later part of the step", "definition": "The energy of the saddle less that of the reactants apart. It's negative where the saddle lies below the gas's level.", "eV": {"r²SCAN+rVV10": -0.12, "HSE06-D3(BJ)": -0.34, "rev-vdW-DF2": -0.26, "RPBE": -0.31}, "agreement": "The slab's 3 methods with dispersion agree on the sign, and span 0.22 eV, or 183% of r²SCAN+rVV10's value. RPBE, without dispersion, has the same sign as r²SCAN+rVV10.", "zero_point_term_to_add_eV": {"r²SCAN+rVV10": 0.13}}, {"quantity": "reverse barrier, for a part of the step", "definition": "The energy of the saddle less that of the path's end.", "eV": {"r²SCAN+rVV10": 0.74, "HSE06-D3(BJ)": 0.68, "rev-vdW-DF2": 0.53, "RPBE": 0.13}, "agreement": "The slab's 3 methods with dispersion span 0.21 eV, or 28% of r²SCAN+rVV10's value.", "zero_point_term_to_add_eV": {"r²SCAN+rVV10": -0.01}}, {"quantity": "largest rise", "definition": "Each method's own largest rise from one state to a later one, between the reactants and the products, among the states that it calculated. In r²SCAN+rVV10 it's from the path's start to the saddle.", "eV": {"r²SCAN+rVV10": 0.98, "HSE06-D3(BJ)": 0.85, "rev-vdW-DF2": 0.78, "RPBE": 0.4}, "agreement": "The slab's 3 methods with dispersion span 0.20 eV, or 20% of r²SCAN+rVV10's value.", "zero_point_term_to_add_eV": {"r²SCAN+rVV10": 0.01}}, {"quantity": "reaction energy", "definition": "The energy of the products apart less that of the reactants apart. It's negative where the step releases energy. The surface after was relaxed from this path's end, and may not be in its lowest form.", "eV": {"r²SCAN+rVV10": -0.37, "HSE06-D3(BJ)": -0.55, "rev-vdW-DF2": -0.34, "RPBE": -0.25}, "agreement": "The slab's 3 methods with dispersion agree on the sign, and span 0.21 eV, or 57% of r²SCAN+rVV10's value. RPBE, without dispersion, has the same sign as r²SCAN+rVV10.", "zero_point_term_to_add_eV": {"r²SCAN+rVV10": 0.06}}, {"quantity": "reaction energy before anything leaves", "definition": "The energy of the path's end less that of the reactants apart.", "eV": {"r²SCAN+rVV10": -0.86, "HSE06-D3(BJ)": -1.02, "rev-vdW-DF2": -0.79, "RPBE": -0.44}, "agreement": "The slab's 3 methods with dispersion agree on the sign, and span 0.23 eV, or 27% of r²SCAN+rVV10's value. RPBE, without dispersion, has the same sign as r²SCAN+rVV10.", "zero_point_term_to_add_eV": {"r²SCAN+rVV10": 0.14}}, {"quantity": "desorption energy of what leaves", "definition": "The energy of the products apart less that of the path's end. It includes the surface's relaxation afterwards, and no barrier to it was searched for.", "eV": {"r²SCAN+rVV10": 0.5, "HSE06-D3(BJ)": 0.47, "rev-vdW-DF2": 0.45, "RPBE": 0.19}, "agreement": "The slab's 3 methods with dispersion agree on the sign, and span 0.05 eV, or 10% of r²SCAN+rVV10's value. RPBE, without dispersion, has the same sign as r²SCAN+rVV10.", "zero_point_term_to_add_eV": {"r²SCAN+rVV10": -0.08}}], "rate_constants": {"about": "log₁₀ of rates in s⁻¹ over one saddle at one site, by harmonic transition-state theory. Each takes its method's energies, and r²SCAN+rVV10's quantum vibrations of the atoms that the zero-point terms cover, with those under 50 cm⁻¹ raised to that. The spread is that of the methods with dispersion. It isn't the whole error, since tunnelling, other paths, anharmonic motion and the other atoms' entropy are left out. None is given where a barrier is too low for the theory, or from a molecule that the method binds by under 3kT. They haven't been checked against measurements, and aren't rates of growth or etching.", "tables": [{"of": "From the gas over the saddle. It's for a free site and an ideal gas at 1 Torr, and holds while adsorbed molecules mostly desorb again. None is given where they would mostly fill the site. That saddle is only a later part's, and an earlier one may lie higher.", "rates": [{"celsius": 250, "log10_per_second": {"r²SCAN+rVV10": 3.4, "HSE06-D3(BJ)": null, "rev-vdW-DF2": 4.7, "RPBE": null}}, {"celsius": 600, "log10_per_second": {"r²SCAN+rVV10": 3.5, "HSE06-D3(BJ)": 4.7, "rev-vdW-DF2": 4.3, "RPBE": 4.6}, "spread_in_decades": 1.2}]}, {"of": "From the path's start over the saddle. The molecule can desorb instead, so this doesn't rank gases by how readily they react. That saddle is only a later part's, and an earlier one may lie higher.", "rates": [{"celsius": 25, "log10_per_second": {"r²SCAN+rVV10": -4.0, "HSE06-D3(BJ)": -1.8, "rev-vdW-DF2": -0.5, "RPBE": 7.0}, "spread_in_decades": 3.5}, {"celsius": 250, "log10_per_second": {"r²SCAN+rVV10": 3.5, "HSE06-D3(BJ)": 4.8, "rev-vdW-DF2": 5.5, "RPBE": 9.7}, "spread_in_decades": 2.0}, {"celsius": 600, "log10_per_second": {"r²SCAN+rVV10": 7.5, "HSE06-D3(BJ)": 8.3, "rev-vdW-DF2": 8.7, "RPBE": 11.3}, "spread_in_decades": 1.2}]}, {"of": "Backwards from the path's end over the saddle. The molecule can desorb instead, so this doesn't rank gases by how readily they react. That saddle is only a later part's, and an earlier one may lie higher.", "rates": [{"celsius": 25, "log10_per_second": {"r²SCAN+rVV10": 0.3, "HSE06-D3(BJ)": 1.3, "rev-vdW-DF2": 3.8, "RPBE": 10.7}, "spread_in_decades": 3.5}, {"celsius": 250, "log10_per_second": {"r²SCAN+rVV10": 5.6, "HSE06-D3(BJ)": 6.2, "rev-vdW-DF2": 7.6, "RPBE": null}, "spread_in_decades": 2.0}, {"celsius": 600, "log10_per_second": {"r²SCAN+rVV10": 8.4, "HSE06-D3(BJ)": 8.8, "rev-vdW-DF2": 9.6, "RPBE": null}, "spread_in_decades": 1.2}]}]}, "notes": ["Where two minima follow each other on the path, the saddle between them wasn't located. They can differ in conformation or in bonding.", "A separate search over sites and conformers found no product of this equation alone that lies more than 0.05 eV below this path's.", "The first search's path had its top at -0.12 eV from the reactants apart in r²SCAN+rVV10, and a saddle at which none of the step's bonds was clearly changing. So the search was repeated from another seed. That gave a path whose saddles and end reach -0.21 eV. It was less sound or not clearly better, so this record gives the first. The first's reaction energy, with any further reactions, is -0.37 eV."], "states": {"about": "All of these are r²SCAN+rVV10's, unless a key names another method. An atom's number is its place in the cell, and a bonded neighbour is any atom within about 1.3 times the sum of the covalent radii, which at a saddle can be a mere contact. Energies count from the surface before the step, with any arriving gas far away. An imaginary wavenumber is from DFT's curvature along a direction that the optimiser's model gave, so its size is roughly a lower limit. Stiff vibrations are the harmonic ones above 1300 cm⁻¹, of the atoms around the reacting bonds alone. A slab's gap and edges are those of the whole thin slab at its k-points, surface states and underside included, so they aren't the material's own. Where a molecule has no bound empty level, its LUMO is a state of its box. The dipole is the whole cell's, and is positive where its positive end is on top. Bader's charges are from VASP's smooth valence density, in basins that critic2 found, and in tests lay up to 0.23 e from those of our DFT code (about 6% of Si's, and 10% of H's). ", "in_order": [{"state": "the surface before the step", "is": "a minimum", "lengths_Å": {"O85–Mg73": 2.01, "O85–Mg74": 2.01, "O85–Mg83": 2.01}, "stiff_vibrations_per_cm": [3910], "bonded_neighbours_Å": {"Mg73": "O85 2.01, O96 2.01, O88 2.01, O64 2.10, O61 2.10, O65 2.10", "Mg74": "O86 2.01, O89 2.01, O85 2.01, O69 2.10, O62 2.10, O65 2.10", "Mg83": "O94 2.01, O85 2.01, O95 2.01, O61 2.10, O62 2.10, O71 2.10", "O85": "H97 0.95, Mg73 2.01, Mg83 2.01, Mg74 2.01"}, "bader_charges_e": {"Mg73": 1.67, "Mg74": 1.67, "Mg83": 1.67, "O85": -1.45}, "gap_eV": {"r²SCAN+rVV10": 3.23, "HSE06-D3(BJ)": 3.8}, "band_edges_from_the_vacuum_eV": {"r²SCAN+rVV10": {"highest_filled": -3.82, "lowest_empty": -0.59}, "HSE06-D3(BJ)": {"highest_filled": -4.52, "lowest_empty": -0.72}}, "dipole_e_Å": 0.01}, {"state": "the arriving gas", "is": "a molecule of HCl", "lengths_Å": {"Cl109–H110": 1.28}, "stiff_vibrations_per_cm": [2979], "bonded_neighbours_Å": {"Cl109": "H110 1.28", "H110": "Cl109 1.28"}, "bader_charges_e": {"Cl109": -0.3, "H110": 0.3}, "homo_lumo_gap_eV": {"r²SCAN+rVV10": 7.79, "HSE06-D3(BJ)": 8.3}}, {"state": "the path's start", "is": "a minimum", "energy_eV": -1.1, "lengths_Å": {"Mg73–Cl109": 3.74, "O85–H110": 1.05, "Cl109–H110": 1.8, "O85–Mg73": 2.35, "O85–Mg74": 2.17, "O85–Mg83": 2.18}, "stiff_vibrations_per_cm": [1613, 2289, 3541], "bonded_neighbours_Å": {"Mg73": "O96 1.99, O88 1.99, O64 2.04, O65 2.06, O61 2.06, O85 2.35", "Mg74": "O89 1.99, O86 2.01, O69 2.04, O65 2.06, O62 2.09, O85 2.17", "Mg83": "O94 1.99, O95 2.02, O71 2.04, O61 2.06, O62 2.09, O85 2.18", "O85": "H97 0.98, H110 1.05, Mg74 2.17, Mg83 2.18, Mg73 2.35", "Cl109": "none", "H110": "O85 1.05"}, "bader_charges_e": {"Mg73": 1.67, "Mg74": 1.67, "Mg83": 1.67, "O85": -1.42, "Cl109": -0.77, "H110": 0.63, "sum over the atoms from the gas": -0.14}, "gap_eV": {"r²SCAN+rVV10": 3.28, "HSE06-D3(BJ)": 3.84}, "dipole_e_Å": -1.16}, {"state": "the saddle", "is": "a saddle", "energy_eV": -0.12, "lengths_Å": {"Mg73–Cl109": 3.93, "O85–H110": 0.99, "Cl109–H110": 2.1, "O85–Mg73": 4.44, "O85–Mg74": 3.64, "O85–Mg83": 4.76}, "angles_deg": {"H110–Cl109–Mg73": 77, "O85–Mg73–Cl109": 43, "Cl109–H110–O85": 176, "Mg73–O85–H110": 58, "Mg74–O85–H110": 103, "Mg83–O85–H110": 81}, "stiff_vibrations_per_cm": [1660, 3232, 3821], "bonded_neighbours_Å": {"Mg73": "O88 1.96, O96 1.97, O64 1.98, O65 2.06, O61 2.06", "Mg74": "O89 1.97, O86 1.98, O69 1.98, O65 2.05, O62 2.06", "Mg83": "O94 1.97, O95 1.97, O71 1.98, O62 2.05, O61 2.06", "O85": "H97 0.96, H110 0.99", "Cl109": "none", "H110": "O85 0.99"}, "bader_charges_e": {"Mg73": 1.65, "Mg74": 1.65, "Mg83": 1.66, "O85": -1.31, "Cl109": -0.8, "H110": 0.65}, "gap_eV": {"r²SCAN+rVV10": 3.09, "HSE06-D3(BJ)": 3.49}, "dipole_e_Å": -1.32}, {"state": "intermediate 1", "is": "a minimum", "energy_eV": -0.86, "lengths_Å": {"Mg73–Cl109": 2.65, "O85–H110": 0.98, "Cl109–H110": 2.14, "O85–Mg73": 5.27, "O85–Mg74": 3.73, "O85–Mg83": 5.27}, "other_bonds_since_the_reactants": "Mg74–Cl109 and Mg83–Cl109 formed"}, {"state": "the path's end", "is": "a minimum", "energy_eV": -0.86, "lengths_Å": {"Mg73–Cl109": 2.64, "O85–H110": 0.96, "Cl109–H110": 3.53, "O85–Mg73": 5.68, "O85–Mg74": 4.3, "O85–Mg83": 4.28}, "stiff_vibrations_per_cm": [1636, 3414, 3834], "bonded_neighbours_Å": {"Mg73": "O88 2.00, O96 2.00, O64 2.04, O65 2.08, O61 2.08, Cl109 2.64", "Mg74": "O86 1.99, O89 1.99, O69 2.05, O62 2.08, O65 2.09, Cl109 2.66", "Mg83": "O95 1.99, O94 2.00, O71 2.05, O62 2.08, O61 2.09, Cl109 2.66", "O85": "H110 0.96, H97 0.98", "Cl109": "Mg73 2.64, Mg74 2.66, Mg83 2.66", "H110": "O85 0.96"}, "bader_charges_e": {"Mg73": 1.67, "Mg74": 1.67, "Mg83": 1.67, "O85": -1.29, "Cl109": -0.85, "H110": 0.62}, "gap_eV": {"r²SCAN+rVV10": 3.29, "HSE06-D3(BJ)": 3.82}, "dipole_e_Å": -0.37, "other_bonds_since_the_reactants": "Mg74–Cl109 and Mg83–Cl109 formed"}, {"state": "the surface after the step", "is": "a minimum", "lengths_Å": {"Mg73–Cl109": 2.62}, "bonded_neighbours_Å": {"Mg73": "O96 2.00, O88 2.00, O64 2.05, O61 2.08, O65 2.08, Cl109 2.62", "Mg74": "O86 2.00, O89 2.00, O69 2.05, O65 2.08, O62 2.08, Cl109 2.62", "Mg83": "O95 2.00, O94 2.00, O71 2.05, O62 2.08, O61 2.08, Cl109 2.62", "Cl109": "Mg83 2.62, Mg73 2.62, Mg74 2.62"}, "bader_charges_e": {"Mg73": 1.67, "Mg74": 1.67, "Mg83": 1.67, "Cl109": -0.87}, "gap_eV": {"r²SCAN+rVV10": 3.28, "HSE06-D3(BJ)": 3.87}, "band_edges_from_the_vacuum_eV": {"r²SCAN+rVV10": {"highest_filled": -4.76, "lowest_empty": -1.48}, "HSE06-D3(BJ)": {"highest_filled": -5.47, "lowest_empty": -1.61}}, "dipole_e_Å": -0.46, "other_bonds_since_the_reactants": "Mg74–Cl109 and Mg83–Cl109 formed"}, {"state": "the leaving gas", "is": "a molecule of H₂O", "lengths_Å": {"O85–H110": 0.96}, "stiff_vibrations_per_cm": [1636, 3780, 3884], "bonded_neighbours_Å": {"O85": "H97 0.96, H110 0.96", "H110": "O85 0.96"}, "bader_charges_e": {"O85": -1.23, "H110": 0.61}, "homo_lumo_gap_eV": {"r²SCAN+rVV10": 7.2, "HSE06-D3(BJ)": 7.96}}]}, "structures": {"about": "Positions in Å of the reacting groups and the atoms that hold them, with the vacuum along +z. The minima and saddles are r²SCAN+rVV10's. The slab is periodic in its plane, so two bonded atoms may be printed a cell apart.", "the path's start": "O61 -2.56 4.46 11.65; O62 -2.56 7.40 11.69; O64 0.00 2.96 11.62; O65 -0.02 5.93 11.65; O69 0.01 8.90 11.64; O71 -5.15 5.93 11.64; Mg73 -0.84 4.41 12.78; Mg74 -0.80 7.44 12.82; Mg83 -3.48 5.89 12.81; O85 -1.78 6.05 14.17; O86 -1.71 8.85 13.94; O88 0.81 4.47 13.90; O89 0.85 7.40 13.92; O94 -4.27 4.45 13.92; O95 -4.23 7.38 13.95; O96 -1.71 3.01 13.90; H97 -2.26 6.82 14.53; Cl109 -0.96 4.64 16.51; H110 -1.47 5.52 15.03", "the saddle": "O61 -2.56 4.48 11.67; O62 -2.55 7.38 11.69; O64 0.01 2.94 11.59; O65 -0.04 5.93 11.66; O69 0.01 8.92 11.62; O71 -5.17 5.93 11.63; Mg73 -0.79 4.34 12.74; Mg74 -0.79 7.51 12.74; Mg83 -3.54 5.93 12.76; O85 -0.55 6.94 16.33; O86 -1.69 8.81 13.92; O88 0.79 4.47 13.88; O89 0.79 7.39 13.91; O94 -4.23 4.49 13.92; O95 -4.22 7.36 13.92; O96 -1.70 3.04 13.90; H97 -0.43 7.21 17.24; Cl109 -0.42 3.86 16.62; H110 -0.55 5.95 16.39", "the path's end": "O61 -2.56 4.47 11.69; O62 -2.56 7.39 11.69; O64 0.01 2.95 11.64; O65 -0.03 5.93 11.69; O69 0.00 8.90 11.64; O71 -5.15 5.93 11.64; Mg73 -0.82 4.39 12.83; Mg74 -0.83 7.47 12.85; Mg83 -3.49 5.93 12.85; O85 -3.02 8.13 16.49; O86 -1.71 8.90 13.90; O88 0.86 4.44 13.90; O89 0.86 7.42 13.91; O94 -4.29 4.44 13.91; O95 -4.29 7.41 13.90; O96 -1.71 2.96 13.90; H97 -2.58 7.39 16.02; Cl109 -1.69 5.89 14.81; H110 -2.91 7.92 17.42"}, "notes_on_the_results": {"doubts": ["At the path's start Cl109–H110 parted already. No saddle was located for that, and one may lie higher.", "One of the potential's lowest adsorbed complexes reacted as DFT relaxed it, by this step or another, so there may be a way with no barrier.", "At the saddle none of the step's own bonds is clearly forming or breaking: each is either well beyond a bond's length or little changed by the unstable mode, in which Cl109 moves most. So it's either a very loose saddle or that of another motion on the way, such as a group's turning. Values that rest on it are this path's, and a better path may lie lower."]}, "run_times": ["search for the step's paths with the learned potential PET-MAD and D3(BJ), 2 runs (110 atoms): 2,130 to 2,337 s each on 16 vCPUs (AMD EPYC).", "starts for a second search with the learned potential PET-MAD and D3(BJ), 2 runs (110 atoms): 226 to 249 s each on 8 vCPUs (AMD EPYC).", "searches for saddles and their ends with a learned potential, and not DFT, 2 runs (110 atoms): 32 to 35 s each on one shared H100.", "r²SCAN+rVV10 relaxation in VASP, with the learned potential PET-MAD choosing the steps, 7 runs (107 to 110 atoms): 150 to 447 s each on 32 vCPUs (AMD EPYC).", "r²SCAN+rVV10 single point in VASP, after a rough start in RPBE, 13 runs (107 to 110 atoms): 159 to 350 s each on 32 vCPUs (AMD EPYC, Intel Xeon).", "r²SCAN+rVV10 relaxation of a molecule in VASP, with the learned potential PET-MAD choosing the steps, 3 runs (2 to 3 atoms): 57 to 74 s each on 8 vCPUs (AMD EPYC).", "r²SCAN+rVV10 single point of a molecule in VASP, after a rough start in RPBE, 3 runs (2 to 3 atoms): 63 to 108 s each on 8 vCPUs (AMD EPYC).", "r²SCAN+rVV10 search for saddles and their ends in VASP, with the learned potential PET-MAD choosing the steps, 2 runs (110 atoms): 6,031 to 23,798 s each on 32 vCPUs (AMD EPYC).", "search for the lowest product with the learned potential PET-MAD and D3(BJ) (110 atoms): 233 s on 16 vCPUs (AMD EPYC).", "first guesses at the step's saddles with the learned potential PET-MAD and D3(BJ) (110 atoms): 242 s on 16 vCPUs (AMD EPYC).", "relaxations with a learned potential, and not DFT (107 atoms): 20 s on one shared H100.", "checks of the proposed structures with the learned potential PET-MAD and D3(BJ) (110 atoms): 21 s on 8 vCPUs (AMD EPYC).", "relaxations with the learned potential PET-MAD and D3(BJ) (107 atoms): 31 s on 8 vCPUs (Intel Xeon).", "rev-vdW-DF2 single point of a molecule in VASP, after a rough start in RPBE, 3 runs (2 to 3 atoms): 33 to 48 s each on 8 vCPUs (AMD EPYC).", "RPBE single point of a molecule in VASP, after a rough start in RPBE, 3 runs (2 to 3 atoms): 12 to 26 s each on 8 vCPUs (AMD EPYC).", "HSE06-D3(BJ) single point of a molecule in VASP, after a rough start in RPBE, 3 runs (2 to 3 atoms): 18 to 37 s each on 8 vCPUs (AMD EPYC).", "rev-vdW-DF2 single point in VASP, after a rough start in RPBE, 8 runs (107 to 110 atoms): 103 to 182 s each on 16 vCPUs (AMD EPYC, Intel Xeon).", "RPBE single point in VASP, after a rough start in RPBE, 8 runs (107 to 110 atoms): 90 to 155 s each on 16 vCPUs (AMD EPYC, Intel Xeon).", "HSE06-D3(BJ) single point in VASP, after a rough start in RPBE, 8 runs (107 to 110 atoms): 130 to 286 s each on 32 vCPUs (AMD EPYC, Intel Xeon).", "r²SCAN+rVV10 force constants by finite differences in VASP, 8 runs (107 to 110 atoms): 1,368 to 6,356 s each on 32 vCPUs (AMD EPYC, Intel Xeon).", "r²SCAN+rVV10 force constants by finite differences in VASP, 3 runs (2 to 3 atoms): 283 to 359 s each on 8 vCPUs (AMD EPYC)."]}